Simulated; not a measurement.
{"formula": "Sc2NiPd", "space_group": "P4/mmm", "property": "orbital make-up of the electronic states", "method": {"name": "r²SCAN, with Löwdin's projections of the states", "program": "our DFT code", "known_error": "In our tests on 61 crystals, our DFT code and VASP agreed within 0.05 eV on a centre and 1 point on a share nine times in ten, but another choice of orbitals often changes a share by 10 to 60% of itself, and typically moves a centre by 0.1 eV, or by 0.3 for an early metal's d and 0.7 for a metal's p."}, "notes": ["Our DFT code projects the states on free atoms' orbitals, made orthogonal by Löwdin's method, and our own script averages over energy, so counts and shares are approximate.", "A shell's centre is the mean energy of the middle 80% of its filled states, over all its element's atoms, and its marks are the means around their 10% and 90% points. Its count includes its share of the bonds, so a formally empty shell has one too.", "Energies are from the Fermi level, and states are counted down to −12 eV, or −17 for Sc 3d. A shell may have gaps between its marks, so its centre is a mean and needn't be a level. Weight in a distant band can pull a mark far out, and the centre too.", "Densities of states are of both spins, and are converged to about 5%, except beside narrow peaks and in dips. Those at the Fermi level are averaged over about 0.1 eV, so beside a steep edge they take in its tail.", "The rest of the states lies in shells that aren't named, such as most elements' outer s, or in no orbital, as between the atoms. Most metals' empty p shells aren't projected on, so their neighbours' counts and shares take in part of that weight.", "The d shell of Sc is wide enough to take in part of the neighbours' states, so its weight in the filled states and at the Fermi level can be too high."], "caution": "The crystal's structure or ground state is in some doubt; see the notes after the results.", "values": {"filled_shells": {"Sc 3d": {"electrons_per_atom": 1.8, "centre_eV": -2.3, "lower_mark_eV": -4.4, "upper_mark_eV": -0.4}, "Ni 3d": {"electrons_per_atom": 8.9, "centre_eV": -1.94, "lower_mark_eV": -2.7, "upper_mark_eV": -1.2}, "Pd 4d": {"electrons_per_atom": 9.3, "centre_eV": -3.95, "lower_mark_eV": -4.7, "upper_mark_eV": -2.7}}, "states_at_the_fermi_level_per_eV_per_atom": 0.63, "mean_states_per_eV_per_atom_in_ranges_from_the_fermi_level": {"−1.5 to 0 eV": 0.56, "−0.3 to 0 eV": 0.62, "0 to 0.3 eV": 0.69, "0 to 1.5 eV": 1.03}, "shares_at_the_fermi_level_percent": {"Sc 3d": 46, "Ni 3d": 19, "Pd 4d": 7, "the rest": 27}, "states_at_the_fermi_level_per_eV_per_atom_of_its_element": {"Sc 3d": 0.58, "Ni 3d": 0.49, "Pd 4d": 0.17}}, "structure": {"cell": {"a": 4.561, "c": 3.233}, "sites": [["Sc", "2e", 0, 0.5, 0.5], ["Ni", "1a", 0, 0, 0], ["Pd", "1c", 0.5, 0.5, 0]], "relaxed_in": "r²SCAN", "starting_structure": "a calculated one from the Alexandria database"}, "ground_state": {"method": "r²SCAN", "program": "our DFT code", "energy_above_hull_meV_per_atom": 20, "magnetic_order": "none"}, "notes_on_the_results": {"notes": ["Within 1.5 eV of the Fermi level the density of states, per eV and atom and averaged over about 0.1 eV, is highest (1.83) at +1.20 eV. It stays above half of that from +0.68 to +1.38 eV. Within 1.5 eV of the Fermi level it is lowest (0.40) at −0.95 eV.", "The remaining notes are on the crystal's structure and ground state.", "Another structure of this formula, one from Alexandria in space group P4/mmm too but with its atoms arranged differently, lies 19 meV per atom below the crystal."]}, "run_times": {"this_property": ["Our DFT code, r²SCAN single point with density of states (4 atoms, 704 k-points, 4,500-point k-mesh for the density of states): 24 s on 4 vCPUs (AMD EPYC)."]}}